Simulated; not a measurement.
{"series": "Ions by the loss of O from ZrOBrₙ, in the gas", "what_changes": "the number of Br ligands, n", "about": "These values are gathered from the members' own records, and the series may have further members that aren't given here. A pair of members is compared in the methods that have both. The methods disagree on it if two put it in opposite orders, each by more than any stated margin, and it's otherwise too close to tell if one is within that margin. Signs are counted likewise. A percentage is null where the mean size is within the margin. Agreement between methods doesn't show that they're right.", "quantities": [{"quantity": "the threshold at 0 K of dissociative attachment, with the electron on what is lost, in eV", "methods_and_checks": ["A threshold is the least energy that an electron has to bring for the parts at rest, with no barrier or resonance calculated, and a negative one means that the step gives out energy. Single points in PySCF, in a triple-zeta basis with diffuse functions (quadruple zeta for CCSD(T)), on ωB97X-D3(BJ) structures, with a shared spin–orbit shift and, unless the value is vertical, zero-point energy. A member may never have been made. Each ion has the lowest form that any start reached. Other isomers weren't searched for, and may lie lower. Thresholds of attachment aren't checked against measurements."], "members": [{"member": "e⁻ + ZrO → Zr + O⁻", "note": "The methods disagree on the spin of ZrO: the triplet is lower in PBE0-D3(BJ) and r²SCAN-D4, by up to 0.09 eV. The relaxed ZrO is taken as the singlet in every method. In ωB97M-V, ZrO is a mixture of spins (⟨S²⟩ is 0.49, against 0.00 for a pure singlet), and no energy is corrected for that. Its own record has more doubts.", "ωB97M-V": 6.13, "PBE0-D3(BJ)": 6.39, "r²SCAN-D4": 6.46, "B2GP-PLYP-D3(BJ)": 6.47, "CCSD(T)": 6.44}, {"member": "e⁻ + ZrOBr → ZrBr + O⁻", "note": "ωB97M-V is 0.38 eV from CCSD(T) for this value, so the main value is unsure. The doublet of ZrBr lies too close to its quartet to be sure of its spin.", "ωB97M-V": 6.31, "PBE0-D3(BJ)": 6.27, "r²SCAN-D4": 6.33, "B2GP-PLYP-D3(BJ)": 6.68, "CCSD(T)": 6.69}, {"member": "e⁻ + ZrOBr2 → ZrBr2 + O⁻", "ωB97M-V": 6.09, "PBE0-D3(BJ)": 6.02, "r²SCAN-D4": 6.09, "B2GP-PLYP-D3(BJ)": 6.34, "CCSD(T)": 6.33}], "agreement": {"margin": 0.05, "all methods": {"on_each_member's_sign": {"agree": 3, "disagree": 0}, "on_each_pair's_order": {"agree": 1, "disagree": 1, "too_close_to_tell": 1}}, "PBE0-D3(BJ) against ωB97M-V": {"on_each_member's_sign": {"agree": 3, "disagree": 0}, "on_each_pair's_order": {"agree": 1, "disagree": 1, "too_close_to_tell": 1}, "mean_difference": 0.05, "mean_absolute_difference_as_percent_of_the_mean_size": 2.0, "mean_absolute_difference_in_changes_between_members_as_percent_of_their_mean_size": 150.0}, "r²SCAN-D4 against ωB97M-V": {"on_each_member's_sign": {"agree": 3, "disagree": 0}, "on_each_pair's_order": {"agree": 1, "disagree": 1, "too_close_to_tell": 1}, "mean_difference": 0.117, "mean_absolute_difference_as_percent_of_the_mean_size": 1.9, "mean_absolute_difference_in_changes_between_members_as_percent_of_their_mean_size": 150.0}, "B2GP-PLYP-D3(BJ) against ωB97M-V": {"on_each_member's_sign": {"agree": 3, "disagree": 0}, "on_each_pair's_order": {"agree": 2, "disagree": 0, "too_close_to_tell": 1}, "mean_difference": 0.32, "mean_absolute_difference_as_percent_of_the_mean_size": 5.2, "mean_absolute_difference_in_changes_between_members_as_percent_of_their_mean_size": 54.5}, "CCSD(T) against ωB97M-V": {"on_each_member's_sign": {"agree": 3, "disagree": 0}, "on_each_pair's_order": {"agree": 2, "disagree": 0, "too_close_to_tell": 1}, "mean_difference": 0.31, "mean_absolute_difference_as_percent_of_the_mean_size": 5.0, "mean_absolute_difference_in_changes_between_members_as_percent_of_their_mean_size": 63.6}}}, {"quantity": "the threshold at 0 K of dissociative ionisation, in eV", "methods_and_checks": ["A threshold is the least energy that an electron has to bring for the parts at rest, with no barrier or resonance calculated, and a negative one means that the step gives out energy. Single points in PySCF, in a triple-zeta basis with diffuse functions (quadruple zeta for CCSD(T)), on ωB97X-D3(BJ) structures, with a shared spin–orbit shift and, unless the value is vertical, zero-point energy. A member may never have been made. Each ion has the lowest form that any start reached. Other isomers weren't searched for, and may lie lower. The check that follows covers only the members that are marked as within it. On 16 measured thresholds of dissociative ionisation (of halomethanes, three hydrides and three carbonyls), ωB97M-V is off by a mean of 0.25 eV (2.1%), which passes the limit of 3% that was set beforehand, as do its trends."], "members": [{"member": "e⁻ + ZrO → Zr⁺ + O + 2 e⁻", "note": "The methods disagree on the spin of ZrO: the triplet is lower in PBE0-D3(BJ) and r²SCAN-D4, by up to 0.09 eV. The relaxed ZrO is taken as the singlet in every method. CCSD(T) is unsure, since its triples move it by 0.78 eV for this value. Its own record has more doubts.", "ωB97M-V": 14.16, "PBE0-D3(BJ)": 14.08, "r²SCAN-D4": 14.31, "B2GP-PLYP-D3(BJ)": 14.36, "CCSD(T)": 14.46}, {"member": "e⁻ + ZrOBr → ZrBr⁺ + O + 2 e⁻", "ωB97M-V": 14.27, "PBE0-D3(BJ)": 14.21, "r²SCAN-D4": 14.44, "B2GP-PLYP-D3(BJ)": 14.47, "CCSD(T)": 14.53}, {"member": "e⁻ + ZrOBr2 → ZrBr2⁺ + O + 2 e⁻", "ωB97M-V": 14.71, "PBE0-D3(BJ)": 14.51, "r²SCAN-D4": 14.68, "B2GP-PLYP-D3(BJ)": 14.83, "CCSD(T)": 14.9}], "agreement": {"margin": 0.05, "all methods": {"on_each_member's_sign": {"agree": 3, "disagree": 0}, "on_each_pair's_order": {"agree": 3, "disagree": 0}}, "PBE0-D3(BJ) against ωB97M-V": {"on_each_member's_sign": {"agree": 3, "disagree": 0}, "on_each_pair's_order": {"agree": 3, "disagree": 0}, "mean_difference": -0.113, "mean_absolute_difference_as_percent_of_the_mean_size": 0.8, "mean_absolute_difference_in_changes_between_members_as_percent_of_their_mean_size": 25.5}, "r²SCAN-D4 against ωB97M-V": {"on_each_member's_sign": {"agree": 3, "disagree": 0}, "on_each_pair's_order": {"agree": 3, "disagree": 0}, "mean_difference": 0.0967, "mean_absolute_difference_as_percent_of_the_mean_size": 0.8, "mean_absolute_difference_in_changes_between_members_as_percent_of_their_mean_size": 36.4}, "B2GP-PLYP-D3(BJ) against ωB97M-V": {"on_each_member's_sign": {"agree": 3, "disagree": 0}, "on_each_pair's_order": {"agree": 3, "disagree": 0}, "mean_difference": 0.173, "mean_absolute_difference_as_percent_of_the_mean_size": 1.2, "mean_absolute_difference_in_changes_between_members_as_percent_of_their_mean_size": 14.5}, "CCSD(T) against ωB97M-V": {"on_each_member's_sign": {"agree": 3, "disagree": 0}, "on_each_pair's_order": {"agree": 3, "disagree": 0}, "mean_difference": 0.25, "mean_absolute_difference_as_percent_of_the_mean_size": 1.7, "mean_absolute_difference_in_changes_between_members_as_percent_of_their_mean_size": 20.0}}}, {"quantity": "the threshold at 0 K of dissociative attachment, with the electron on what remains, in eV", "methods_and_checks": ["A threshold is the least energy that an electron has to bring for the parts at rest, with no barrier or resonance calculated, and a negative one means that the step gives out energy. Single points in PySCF, in a triple-zeta basis with diffuse functions (quadruple zeta for CCSD(T)), on ωB97X-D3(BJ) structures, with a shared spin–orbit shift and, unless the value is vertical, zero-point energy. A member may never have been made. Each ion has the lowest form that any start reached. Other isomers weren't searched for, and may lie lower. Thresholds of attachment aren't checked against measurements."], "members": [{"member": "e⁻ + ZrO → Zr⁻ + O", "note": "The methods disagree on the spin of ZrO: the triplet is lower in PBE0-D3(BJ) and r²SCAN-D4, by up to 0.09 eV. The relaxed ZrO is taken as the singlet in every method. In ωB97M-V, ZrO is a mixture of spins (⟨S²⟩ is 0.49, against 0.00 for a pure singlet), and no energy is corrected for that. Its own record has more doubts.", "ωB97M-V": 7.31, "PBE0-D3(BJ)": 7.15, "r²SCAN-D4": 7.28, "B2GP-PLYP-D3(BJ)": 7.65, "CCSD(T)": 7.52}, {"member": "e⁻ + ZrOBr → ZrBr⁻ + O", "note": "In the reference determinant of B2GP-PLYP-D3(BJ), ZrBr⁻ is a mixture of spins (⟨S²⟩ is 2.22, against 2.00 for a pure triplet), which makes B2GP-PLYP-D3(BJ) less sure.", "ωB97M-V": 6.6, "PBE0-D3(BJ)": 6.65, "r²SCAN-D4": 6.89, "B2GP-PLYP-D3(BJ)": 6.93, "CCSD(T)": 6.73}, {"member": "e⁻ + ZrOBr2 → ZrBr2⁻ + O", "note": "The methods disagree on the spin of ZrBr2⁻: the quartet is lower in PBE0-D3(BJ) and r²SCAN-D4, by up to 0.22 eV. The relaxed ZrBr2⁻ is taken as the doublet in every method.", "ωB97M-V": 5.92, "PBE0-D3(BJ)": 6.05, "r²SCAN-D4": 6.39, "B2GP-PLYP-D3(BJ)": 6.18, "CCSD(T)": 6.07}], "agreement": {"margin": 0.05, "all methods": {"on_each_member's_sign": {"agree": 3, "disagree": 0}, "on_each_pair's_order": {"agree": 3, "disagree": 0}}, "PBE0-D3(BJ) against ωB97M-V": {"on_each_member's_sign": {"agree": 3, "disagree": 0}, "on_each_pair's_order": {"agree": 3, "disagree": 0}, "mean_difference": 0.00667, "mean_absolute_difference_as_percent_of_the_mean_size": 1.7, "mean_absolute_difference_in_changes_between_members_as_percent_of_their_mean_size": 20.9}, "r²SCAN-D4 against ωB97M-V": {"on_each_member's_sign": {"agree": 3, "disagree": 0}, "on_each_pair's_order": {"agree": 3, "disagree": 0}, "mean_difference": 0.243, "mean_absolute_difference_as_percent_of_the_mean_size": 4.0, "mean_absolute_difference_in_changes_between_members_as_percent_of_their_mean_size": 36.0}, "B2GP-PLYP-D3(BJ) against ωB97M-V": {"on_each_member's_sign": {"agree": 3, "disagree": 0}, "on_each_pair's_order": {"agree": 3, "disagree": 0}, "mean_difference": 0.31, "mean_absolute_difference_as_percent_of_the_mean_size": 4.7, "mean_absolute_difference_in_changes_between_members_as_percent_of_their_mean_size": 5.8}, "CCSD(T) against ωB97M-V": {"on_each_member's_sign": {"agree": 3, "disagree": 0}, "on_each_pair's_order": {"agree": 3, "disagree": 0}, "mean_difference": 0.163, "mean_absolute_difference_as_percent_of_the_mean_size": 2.5, "mean_absolute_difference_in_changes_between_members_as_percent_of_their_mean_size": 5.8}}}]}